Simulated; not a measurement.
{"material": "amorphous Al₂O₃", "defect": "Al vacancy", "method": "These results are calculated by density functional theory, in the hybrid HSE06 unless a key names another functional. The film is modelled by 6 periodic cells, with no surface, which were chosen from 8 for a low energy and a wide gap. First the learned potential PET-MAD-S 1.6 quenched them from the melt at about 60 K/ps, with springs to keep hot anions from pairing. r²SCAN then aged each by keeping whichever of over 100 local disturbances lowered it, and r²SCAN+rVV10 relaxed it to zero stress. Plain r²SCAN then relaxed its atoms once more. Each site is a random Al atom of a cell. The film only relaxes about the defect, and isn't melted or annealed with it. The search can move the defect by a bond or more, and to another place at each charge. Our plane-wave PAW DFT code relaxed each charge at fixed volume and spin, first in r²SCAN (500 eV) from distorted starts and from the neighbouring charges' structures, and then in HSE06 (450 eV) from the best of those, at the k-point (¼, ¼, ¼), with Γ too for the band edges. Spin–orbit coupling and zero-point motion are left out. Charged cells have Kumagai and Oba's correction, and vertical levels that of Gake et al., both in our own code, with the film's dielectric constants from perturbation theory in r²SCAN, at Γ in one to three of its cells.", "known_error": "In our tests, mostly on vacancies, H and main-group guests in oxides and nitrides, a site's thermodynamic level in HSE06 moved by 0.05 eV in VASP at the same structures (root mean square), by 0.2 in a cell four times as large, and by 0.2 with 60% more starts, which moved a mean of six sites by 0.1. Most hardly moved, and a few by 1 eV or more. Those starts moved HSE06's vertical levels by 0.4 eV, and formation energies in both HSE06 and r²SCAN by 0.2, apart from two sites in Si₃N₄. Where we compared them, HSE06's gaps of such cells lay from about 1.5 eV under measured ones (SiO₂ and AlN) to about 1 over (Nb₂O₅), so whether a level near an edge is in a real film's gap isn't settled.", "check_against_measurements": "In HSE06, eleven vertical levels in amorphous oxides were 0.9 eV from measured absorption, photoemission and detrapping energies (root mean square), which misses our bar of 0.6, though an absorption also has the attraction that these leave out. The error in a change was 1.2 eV, against 2.1 for predicting none. HSE06's thermodynamic levels in two silicate glasses failed against redox potentials in melts: under 80% of pairs were in order, and changes were worse than predicting none. A melt compensates each charge and these cells don't, and the errors follow the defect's charge, by about 1 eV for each unit.", "definitions": "A level is the Fermi level at which two relaxed charges are equal in energy, whatever barrier lies between them. A vertical level keeps the atoms of its first charge, and has no attraction between electron and hole. Each method's edges are its own highest filled and lowest empty levels of the same cell with nothing added. They can be tail states, and they and the film's own traps can lie on the miscoordinated atoms that a fast quench leaves. U is the level at which a charge gains an electron less that at which it loses one. It is given only at sites where every carrier is on or beside the defect, so its mean needn't be the difference of the mean levels. A carrier counts as spread if under about half of it lies in a sphere of 15 atoms' volume. So small a cell can't hold a shallow, hydrogen-like state. A state with no unpaired electron is spin-restricted. Each method has its own state of each charge, which is the lowest that it found, except that one with a spread carrier has to be 0.7 eV lower to count, and one with a carrier trapped elsewhere 0.5 eV. Charges that weren't tried can be lower, as the film itself can trap further carriers. A bond is any contact within 0.45 Å of the covalent radii's sum that no third atom bridges at over 80°. Formation energies have the Fermi level at the method's own valence edge, and exchange atoms with fcc Al. They leave out what the glass itself gained, where undoing the defect shows a gain. An atom's spin or share is that in its Voronoi cell.", "charges_tried": ["−1", "−2", "−3"], "site": "2 of 6", "place_angstrom": [2.23, 0.08, 2.8], "bonds_of_the_Al_that_was_there_in_r2scan": "O at 1.72, O at 1.75, O at 1.79, O at 1.80 Å", "the_host_cells_atoms_by_number_of_bonds_in_r2scan": {"Al": {"4": 15, "5": 23, "6": 6}, "O": {"3": 53, "4": 13}}, "structure_before_relaxing_made_from_the_r2scan_host": {"lattice_angstrom": [[10.613, 0.201, -0.081], [0.205, 10.437, 0.081], [-0.082, 0.079, 10.507]], "positions_angstrom": {"Al1": [0.09, 1.56, 0.84], "Al2": [10.36, 4.73, 2.03], "Al3": [6.08, 9.12, 5.41], "Al4": [9.08, 7.19, 0.72], "Al5": [10.92, 10.19, 6.19], "Al6": [1.1, 4.56, 4.69], "Al7": [6.62, 8.23, 0.24], "Al8": [9.06, 8.56, 5.36], "Al9": [1.17, 6.33, 0.69], "Al10": [4.14, 3.89, 6.07], "Al11": [7.08, 5.2, 1.77], "Al12": [8.58, 2.74, 2.85], "Al13": [2.58, 0.48, 10.49], "Al14": [9.51, 4.34, 10.03], "Al15": [2.22, 7.5, 3.26], "Al16": [2.49, 2.92, 2.47], "Al17": [5.13, 1.25, 6.06], "Al18": [7.21, 7.86, 8.08], "Al19": [0.53, 5.56, 7.91], "Al20": [8.42, 10.6, 7.16], "Al21": [1.73, 3.21, 9.79], "Al22": [7.7, 0.56, 4.2], "Al23": [4.94, 3.39, 0.65], "Al24": [4.23, 6.46, 1.15], "Al25": [4.42, 6.78, 4.52], "Al26": [8.57, 10.39, 1.24], "Al27": [3.4, 0.84, 7.99], "Al28": [3.11, 9.39, 5.75], "Al29": [7.22, 7.48, 3.51], "Al30": [3.38, 5.25, 9.05], "Al31": [4.31, 8.61, 8.99], "Al32": [5.32, 0.55, 1.58], "Al33": [9.28, 2.84, 5.79], "Al34": [1.35, 7.0, 5.89], "Al35": [0.6, 8.96, 0.97], "Al36": [8.89, 1.88, 8.99], "Al37": [0.77, 8.59, 8.83], "Al38": [8.07, 4.79, 7.88], "Al39": [5.87, 0.5, 9.29], "Al40": [1.98, 2.05, 5.36], "Al41": [5.67, 2.74, 3.42], "Al42": [5.21, 6.2, 7.2], "Al43": [8.29, 5.3, 4.63], "O44": [8.32, 8.74, 7.01], "O45": [2.55, 9.13, 3.89], "O46": [5.61, 7.96, 4.1], "O47": [4.9, 7.86, 0.37], "O48": [7.68, 9.16, 4.2], "O49": [2.32, 1.61, 3.64], "O50": [1.3, 4.11, 2.92], "O51": [4.42, 4.56, 7.69], "O52": [2.65, 3.84, 5.13], "O53": [8.09, 3.51, 9.12], "O54": [4.93, 5.49, 5.53], "O55": [3.56, 0.18, 1.6], "O56": [6.92, 5.65, 3.52], "O57": [7.93, 7.68, 9.81], "O58": [6.89, 6.04, 7.9], "O59": [4.64, 10.19, 5.4], "O60": [0.76, 0.08, 1.77], "O61": [8.58, 7.0, 4.72], "O62": [9.1, 1.82, 7.19], "O63": [3.36, 1.94, 6.51], "O64": [9.35, 4.43, 3.54], "O65": [6.83, 9.94, 0.89], "O66": [7.57, 0.63, 8.7], "O67": [8.4, 4.39, 6.17], "O68": [5.33, 2.82, 5.15], "O69": [6.1, 9.01, 8.99], "O70": [10.71, 7.76, 10.08], "O71": [4.14, 6.87, 8.51], "O72": [3.13, 7.54, 5.64], "O73": [3.75, 6.57, 2.88], "O74": [10.49, 2.8, 9.6], "O75": [10.85, 8.54, 5.49], "O76": [1.85, 2.16, 0.93], "O77": [9.48, 8.92, 1.32], "O78": [8.15, 2.31, 4.53], "O79": [1.4, 6.33, 4.22], "O80": [1.78, 4.55, 8.55], "O81": [2.77, 6.14, 10.64], "O82": [0.5, 5.4, 6.19], "O83": [0.35, 2.83, 5.37], "O84": [1.73, 7.82, 1.67], "O85": [5.88, 7.9, 6.69], "O86": [1.59, 0.27, 5.76], "O87": [7.36, 7.29, 1.71], "O88": [10.36, 6.49, 1.81], "O89": [0.6, 4.6, 0.35], "O90": [8.48, 0.91, 2.59], "O91": [5.16, 1.19, 7.84], "O92": [9.6, 5.42, 8.55], "O93": [9.32, 0.88, 0.03], "O94": [9.36, 10.47, 5.44], "O95": [4.26, 3.12, 2.33], "O96": [1.21, 7.22, 7.77], "O97": [6.96, 3.41, 2.33], "O98": [9.81, 3.02, 1.61], "O99": [6.74, 0.37, 5.86], "O100": [2.28, 1.61, 9.1], "O101": [5.49, 5.13, 0.93], "O102": [5.94, 1.0, 3.18], "O103": [5.6, 1.76, 0.26], "O104": [8.56, 5.19, 0.74], "O105": [3.3, 9.5, 7.62], "O106": [3.5, 3.78, 10.14], "O107": [4.25, 10.33, 9.73], "O108": [1.6, 9.6, 10.1], "O109": [10.49, 9.99, 7.86]}}, "gap_in_hse06_ev": 5.55, "gap_in_r2scan_ev": 4.45, "levels": [{"charges": "−1/−2", "above_valence_edge_in_hse06_ev": 2.74, "below_conduction_edge_in_hse06_ev": 2.82, "above_valence_edge_in_r2scan_ev": 1.77}, {"charges": "−2/−3", "above_valence_edge_in_hse06_ev": 2.9, "below_conduction_edge_in_hse06_ev": 2.66, "above_valence_edge_in_r2scan_ev": 2.02}], "vertical_levels": [{"from_charge": "−2", "to_charge": "−3", "above_valence_edge_in_hse06_ev": 4.98, "below_conduction_edge_in_hse06_ev": 0.57}, {"from_charge": "−3", "to_charge": "−2", "above_valence_edge_in_hse06_ev": 1.4, "below_conduction_edge_in_hse06_ev": 4.15}], "u_by_charge_in_hse06_ev": {"−2": 0.16}, "states_in_hse06": [{"charge": "−1", "unpaired_electrons": 0, "carriers": "on or beside the defect", "lowest_of_the_charges_tried_at_fermi_levels": "below 2.74 eV", "formation_energy_in_r2scan_ev": 11.58, "correction_included_in_hse06_ev": 0.52, "new_bonds_between_anions": ["O45–O72 at 1.48 Å"], "other_minima": [{"uncorrected_energy_over_this_in_hse06_ev": 0.72, "unpaired_electrons": 2, "carriers": "some trapped elsewhere in the film"}, {"uncorrected_energy_over_this_in_hse06_ev": 0.9, "unpaired_electrons": 0}], "unpaired_electrons_tried_in_either_method": [0, 2], "starts": {"HSE06": 3, "r²SCAN": 24}, "largest_force_ev_per_angstrom": 0.034, "relaxed_positions_of_atoms_that_moved_over_0.15_angstrom": {"Al13": [2.59, 0.18, 10.66], "Al15": [2.46, 7.19, 3.27], "Al16": [2.46, 2.74, 2.53], "Al19": [0.51, 5.41, 7.85], "Al20": [8.27, 10.67, 7.11], "Al24": [4.3, 6.34, 0.99], "Al25": [5.14, 6.3, 4.01], "Al27": [3.47, 0.92, 8.16], "Al28": [3.13, 9.7, 5.92], "Al29": [7.33, 7.63, 3.42], "Al31": [4.14, 8.67, 9.14], "Al34": [1.15, 6.99, 5.89], "Al35": [0.61, 8.78, 1.08], "Al37": [1.08, 8.43, 8.83], "O45": [2.83, 8.51, 4.41], "O49": [2.45, 1.67, 3.81], "O52": [2.55, 3.89, 5.39], "O54": [4.77, 5.6, 5.51], "O56": [6.76, 5.64, 3.55], "O60": [0.93, -0.03, 0.85], "O64": [9.24, 4.49, 3.45], "O70": [10.84, 7.82, 10.15], "O72": [2.77, 7.92, 5.76], "O73": [3.93, 6.31, 2.74], "O76": [1.74, 2.34, 0.98], "O79": [1.54, 6.23, 4.33], "O82": [0.26, 5.4, 6.12], "O84": [1.8, 7.72, 1.8], "O91": [5.22, 1.34, 7.85], "O93": [9.16, 1.0, 0.06], "O96": [1.23, 7.04, 7.73], "O100": [2.22, 1.44, 9.26], "O103": [5.76, 1.77, 0.28], "O105": [3.48, 9.66, 7.63], "O106": [3.57, 3.7, 10.02], "O107": [4.4, 10.45, 9.77], "O108": [2.43, 8.95, 9.86], "O109": [10.8, 9.86, 7.96]}}, {"charge": "−2", "unpaired_electrons": 1, "carriers": "on or beside the defect", "lowest_of_the_charges_tried_at_fermi_levels": "above 2.74 eV and below 2.90 eV", "formation_energy_in_r2scan_ev": 13.35, "correction_included_in_hse06_ev": 1.35, "atoms_with_most_spin": [{"atom": "O45", "spin": 0.71, "from_where_the_vacancy_was_made_angstrom": 2.0, "bonds": "Al at 1.76, Al at 1.87 Å"}, {"atom": "O72", "spin": 0.3, "from_where_the_vacancy_was_made_angstrom": 4.0, "bonds": "Al at 1.87, Al at 1.93, Al at 1.94 Å"}], "other_minima": [{"uncorrected_energy_over_this_in_hse06_ev": 0.62, "unpaired_electrons": 1}], "unpaired_electrons_tried_in_either_method": [1], "starts": {"HSE06": 3, "r²SCAN": 12}, "largest_force_ev_per_angstrom": 0.038, "relaxed_positions_of_atoms_that_moved_over_0.15_angstrom": {"Al1": [0.1, 1.59, 0.67], "Al13": [2.58, 0.19, 10.61], "Al16": [2.49, 2.71, 2.51], "Al31": [4.13, 8.64, 9.14], "Al35": [0.55, 8.82, 0.89], "Al37": [1.12, 8.44, 8.77], "O45": [2.59, 8.94, 4.04], "O49": [2.44, 1.65, 3.79], "O52": [2.61, 3.95, 5.32], "O60": [0.91, 0.01, 0.78], "O76": [1.75, 2.35, 0.96], "O93": [9.14, 1.04, 0.06], "O96": [1.34, 7.04, 7.71], "O100": [2.22, 1.44, 9.2], "O103": [5.75, 1.79, 0.26], "O108": [2.42, 8.96, 9.84], "O109": [10.79, 9.89, 7.99]}}, {"charge": "−3", "unpaired_electrons": 0, "lowest_of_the_charges_tried_at_fermi_levels": "above 2.90 eV", "formation_energy_in_r2scan_ev": 15.37, "correction_included_in_hse06_ev": 2.67, "unpaired_electrons_tried_in_either_method": [0], "starts": {"HSE06": 2, "r²SCAN": 8}, "largest_force_ev_per_angstrom": 0.015, "relaxed_positions_of_atoms_that_moved_over_0.15_angstrom": {"Al1": [0.09, 1.61, 0.66], "Al13": [2.57, 0.2, 10.59], "Al16": [2.47, 2.74, 2.49], "Al21": [1.84, 3.09, 9.76], "Al31": [4.1, 8.65, 9.11], "Al37": [1.08, 8.45, 8.8], "O45": [2.47, 9.0, 4.07], "O49": [2.43, 1.68, 3.78], "O52": [2.66, 3.97, 5.27], "O55": [3.65, 0.3, 1.52], "O60": [0.9, 0.02, 0.76], "O72": [3.22, 7.41, 5.8], "O75": [10.82, 8.48, 5.64], "O76": [1.74, 2.37, 0.93], "O93": [9.12, 1.05, 0.05], "O96": [1.33, 7.05, 7.77], "O100": [2.21, 1.44, 9.17], "O103": [5.74, 1.8, 0.24], "O106": [3.58, 3.71, 10.02], "O108": [2.4, 8.97, 9.85], "O109": [10.76, 9.91, 8.01]}}]}